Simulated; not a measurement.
{"reaction": "GeCl3(NHiPr) → GeHCl3 + HN=CMe2", "what": "β-Hydride elimination from NHiPr in trichloro(isopropylamino)germane, in the gas", "ligands": {"NHiPr": "isopropylamido"}, "about": "Each species is calculated as one uncharged molecule in vacuum, in its lowest form found, whatever its form in a real solid, liquid or vapour. Molecules are chosen to fill series, and some have never been made.", "series": ["β-Hydride elimination from NHiPr in MCl3(NHiPr), in the gas", "β-Hydride elimination from X in GeCl3X, in the gas"], "method": {"program": "The DFT code, in Gaussian basis sets, with all electrons and scalar relativity (X2C).", "structures": "Shapes, conformers and spins were searched with the learned potential OrbMol-v2. The lowest few of each spin were then relaxed in PBE0-D3(BJ), which also gave the harmonic vibrations. That used x2c-TZVPPall on C and H, and the energies' basis on other atoms.", "energies": "Single points on those structures, each with a search for lower electronic states, in x2c-TZVPPall (quadruple zeta from K on) with added diffuse functions, and with no counterpoise correction. Open shells are unrestricted, and so is a singlet where that lowers it. Each species has the spin that is lowest in ωB97M-V, which is the main method. ωB97M(2) is a double hybrid.", "CCSD(T)": "On restricted Hartree–Fock orbitals, in x2c-TZVPPall, plus MP2's change on going to x2c-QZVPPall with added diffuse functions. Hf to Hg instead have cc-pwCVTZ-PP and cc-pwCVQZ-PP, with core potentials. The valence is correlated, with any shells just under it, and the rest is frozen. It isn't extrapolated to a complete basis.", "thermal_terms": "An ideal gas at 1 bar, of rigid rotors with PBE0-D3(BJ)'s unscaled harmonic vibrations. The entropy of modes under about 100 cm⁻¹ is damped by Grimme's formula. Only one conformer counts, so entropies and free energies of floppy molecules are rough. All the methods share these terms, and the spin–orbit shift.", "charges_and_bond_orders": "Intrinsic charges and spin populations come from the DFT code's own form of intrinsic atomic orbitals, and bond orders are Wiberg–Mayer indices in similar orbitals.", "spin_orbit_coupling": "Only degenerate radicals' first-order lowering is counted, from their PBE0 orbitals, or for a free atom from the DFT code's built-in PBE atom."}, "check_against_measurements": "This kind of step is unchecked, as the check had no such case. On 16 measured enthalpies of reductive elimination (of H2, CH4, SiH4 or a halogen, mostly from groups 13 and 14), ωB97M-V is off by a mean of 11 kJ/mol (3.7%), and passes the marks that were set beforehand.", "check_of_the_search": "Of 139 random reactions that were searched again, with 2.5 times the effort and other random starts, 0 of 263 species and 2 of 32 saddles came out over 4 kJ/mol lower. The largest fall in a barrier was 41 kJ/mol (13%). The reaction enthalpies moved by a mean of 0.1 kJ/mol (0.04%). That leaves out 1 whose repeat hadn't ended.", "products_less_reactants": {"enthalpy_at_298_K_kJ_per_mol": {"ωB97M-V": 100.9, "PBE0-D3(BJ)": 107.8, "r²SCAN-D4": 100.7, "ωB97M(2)": 105.5, "CCSD(T)": 104.2}, "agreement": "The 5 values agree on its sign. They span 7 kJ/mol, or 7% of ωB97M-V's.", "its_parts_kJ_per_mol": {"ωB97M-V electronic energy": 116.4, "spin–orbit shift": 0.0, "PBE0-D3(BJ) zero-point energy": -16.0, "heating to 298 K": 0.5}, "PBE0-D3(BJ)_entropy_at_298_K_J_per_mol_K": 169, "ωB97M-V_Gibbs_energy_at_1_bar_kJ_per_mol": {"298 K": 51, "500 K": 14, "700 K": -22}, "D3(BJ)_dispersion's_part_of_PBE0's_value_kJ_per_mol": 15.4}, "barrier": {"path": "One step, in the reactant's spin, in which a hydrogen moves from the ligand's β carbon to the centre, through a four-membered ring. No other mechanism was searched, and one may be faster.", "search": "It's the lowest found in 16 tries with the learned potential OrbMol-v2, refined in PBE0-D3(BJ). Only the potential's own saddle, which lies close by, was followed downhill to both sides.", "check_against_measurements": "This reaction counts as unchecked, as the check had too few cases like it. A check on 9 measured activation energies (of β-hydride elimination from alkyls of B, Al and Ga, and of the decay of SiH4, Si2H6 and GeH4) missed its marks, as only 5 gave a saddle in PBE0. With ωB97M-V added for such saddles, 9 of the same cases give one, and ωB97M-V is off by a mean of 10 kJ/mol (6.3%), and most on Si2H6, whose saddle lies under its products. Its changes between like molecules are 83% off, and too few are clear for a verdict.", "from_the_separate_reactants_to_the_saddle_without_tunnelling": {"enthalpy_at_298_K_kJ_per_mol": {"ωB97M-V": 262.9, "PBE0-D3(BJ)": 253.6, "r²SCAN-D4": 241.1, "ωB97M(2)": 270.4, "CCSD(T)": 273.5}, "agreement": "The 5 values agree on its sign. They span 32 kJ/mol, or 12% of ωB97M-V's.", "its_parts_kJ_per_mol": {"ωB97M-V electronic energy": 278.9, "spin–orbit shift": 0.0, "PBE0-D3(BJ) zero-point energy": -15.2, "heating to 298 K": -0.9}, "PBE0-D3(BJ)_entropy_at_298_K_J_per_mol_K": -8, "ωB97M-V_Gibbs_energy_at_1_bar_kJ_per_mol": {"298 K": 265, "500 K": 267, "700 K": 268}, "D3(BJ)_dispersion's_part_of_PBE0's_value_kJ_per_mol": -3.6}, "saddle_in_PBE0-D3(BJ)": {"imaginary_wavenumber_cm⁻¹": 660, "breaking": [{"bond": "C–H", "length_Å": 1.827, "order": 0.18}, {"bond": "Ge–N", "length_Å": 1.946, "order": 0.58}], "forming": [{"bond": "Ge–H", "length_Å": 1.668, "order": 0.55}], "moving_hydrogen's_intrinsic_charge_e": -0.17, "centre's_intrinsic_charge_e": 1.01, "atoms_Å": "Ge 0.000 0.000 0.000; Cl -0.491 -1.712 1.263; Cl -0.871 -0.853 -1.832; Cl -0.968 1.950 -0.241; C 2.826 2.007 0.522; C 2.330 0.612 0.432; C 2.834 -0.386 1.407; N 1.802 0.150 -0.719; H 3.094 2.283 1.539; H 2.086 2.702 0.125; H 3.723 2.077 -0.105; H 0.739 0.690 1.326; H 2.284 -1.323 1.352; H 3.873 -0.588 1.113; H 2.833 0.001 2.424; H 1.769 0.848 -1.456"}}, "rates": {"method": "Transition-state theory for this one path, with no tunnelling or recrossing. It's capped where the step or its reverse would outrun the collisions of hard spheres 5 Å across. It's the forward rate alone, in the high-pressure limit, so a small molecule at a reactor's pressure can be far slower, and a surface far faster. The rates aren't checked against measurements, and an error of 10 kJ/mol changes one 8-fold at 300 °C. The methods share their entropies, whose error can be tenfold too, and isn't in the spread.", "200 °C": {"log10_of_the_rate_per_s": {"ωB97M-V": -16.4, "PBE0-D3(BJ)": -15.4, "r²SCAN-D4": -14.0, "ωB97M(2)": -17.3, "CCSD(T)": -17.6}, "spread_across_methods_in_powers_of_ten": 3.6, "in_ωB97M-V": {"set_by": "the saddle", "ΔH_kJ_per_mol": 262, "log10_of_the_prefactor_of_exp(−ΔH/RT)_per_s": 12.5}}, "300 °C": {"log10_of_the_rate_per_s": {"ωB97M-V": -11.3, "PBE0-D3(BJ)": -10.4, "r²SCAN-D4": -9.3, "ωB97M(2)": -12.0, "CCSD(T)": -12.3}, "spread_across_methods_in_powers_of_ten": 2.9, "in_ωB97M-V": {"set_by": "the saddle", "ΔH_kJ_per_mol": 262, "log10_of_the_prefactor_of_exp(−ΔH/RT)_per_s": 12.6}}, "400 °C": {"log10_of_the_rate_per_s": {"ωB97M-V": -7.7, "PBE0-D3(BJ)": -6.9, "r²SCAN-D4": -6.0, "ωB97M(2)": -8.2, "CCSD(T)": -8.5}, "spread_across_methods_in_powers_of_ten": 2.5, "in_ωB97M-V": {"set_by": "the saddle", "ΔH_kJ_per_mol": 262, "log10_of_the_prefactor_of_exp(−ΔH/RT)_per_s": 12.7}}}, "species": [{"species": "GeCl3(NHiPr)", "name": "trichloro(isopropylamino)germane", "formula": "C3H8Cl3GeN", "spin": "singlet", "starts_relaxed": {"by the learned potential": 24, "by DFT, until clearly higher": 3}, "in_PBE0-D3(BJ)": {"bonds_to_the_centre": [{"ligand": "Cl", "count": 2, "distances_Å": {"Ge–Cl": 2.123}, "bond_order": 0.89, "relaxed_force_constant_N_per_m": 266, "ligand's_intrinsic_charge_e": -0.28}, {"ligand": "Cl", "count": 1, "distances_Å": {"Ge–Cl": 2.144}, "bond_order": 0.83, "relaxed_force_constant_N_per_m": 239, "ligand's_intrinsic_charge_e": -0.31}, {"ligand": "NHiPr", "count": 1, "distances_Å": {"Ge–N": 1.787}, "bond_order": 0.93, "relaxed_force_constant_N_per_m": 363, "ligand's_intrinsic_charge_e": -0.23}], "angles_degrees": {"Cl–Ge–Cl": [106, 107, 111], "Cl–Ge–N": [108, 109, 117]}, "centre's_charge_e": {"intrinsic": 1.12, "Bader": 2.04}, "dipole_moment_D": 2.91, "highest_filled_level_eV": -7.7, "orbital_gap_eV": 6.17, "zero_point_energy_kJ_per_mol": 302.4, "entropy_at_298_K_J_per_mol_K": 456, "strongest_harmonic_infrared_bands_[cm⁻¹,km/mol]": [[436, 48], [448, 86], [502, 74], [1150, 51], [1192, 55]], "atoms_Å": "Ge 0.000 0.000 0.000; Cl -1.006 1.405 -1.233; Cl 2.097 0.341 -0.026; Cl -0.283 -1.937 -0.873; C -0.873 -1.901 2.935; C -0.105 -0.598 2.779; C -0.139 0.228 4.054; N -0.596 0.220 1.670; H -0.828 -2.499 2.024; H -0.469 -2.495 3.756; H -1.925 -1.697 3.157; H 0.941 -0.830 2.554; H 0.260 -0.342 4.895; H -1.168 0.509 4.298; H 0.444 1.141 3.938; H -1.586 0.419 1.720"}}, {"species": "GeHCl3", "name": "trichlorogermane", "formula": "HCl3Ge", "spin": "singlet", "starts_relaxed": {"by the learned potential": 16, "by DFT, until clearly higher": 3}, "in_PBE0-D3(BJ)": {"bonds_to_the_centre": [{"ligand": "H", "count": 1, "distances_Å": {"Ge–H": 1.516}, "bond_order": 0.87, "relaxed_force_constant_N_per_m": 286, "ligand's_intrinsic_charge_e": -0.07}, {"ligand": "Cl", "count": 3, "distances_Å": {"Ge–Cl": 2.123}, "bond_order": 0.9, "relaxed_force_constant_N_per_m": 267, "ligand's_intrinsic_charge_e": -0.28}], "angles_degrees": {"Cl–Ge–Cl": [108], "Cl–Ge–H": [110, 111]}, "centre's_charge_e": {"intrinsic": 0.92, "Bader": 1.84}, "dipole_moment_D": 1.48, "highest_filled_level_eV": -9.39, "orbital_gap_eV": 7.68, "zero_point_energy_kJ_per_mol": 32.2, "entropy_at_298_K_J_per_mol_K": 329, "strongest_harmonic_infrared_bands_[cm⁻¹,km/mol]": [[178, 7], [416, 12], [444, 189], [702, 101], [2209, 36]], "atoms_Å": "Ge 0.000 0.000 0.000; H 1.104 -0.833 -0.620; Cl 0.609 2.025 0.188; Cl -0.490 -0.735 1.931; Cl -1.747 -0.065 -1.206"}}, {"species": "HN=CMe2", "name": "2-propanimine", "formula": "C3H7N", "smiles": "CC(C)=N", "spin": "singlet"}], "run_times": ["search over shapes, conformers and spins, with the learned potential OrbMol-v2, 3 runs (5 to 16 atoms): 15 to 107 s each on 4 vCPUs (AMD EPYC).", "PBE0-D3(BJ) relaxations and vibrations, in the DFT code (16 atoms): 334 s on 8 vCPUs (AMD EPYC).", "single points in four functionals, with PBE0's charges and bond orders, in the DFT code, 2 runs (16 atoms): 116 to 165 s each on 8 vCPUs (AMD EPYC).", "PBE0-D3(BJ) relaxations and vibrations, in the DFT code, 2 runs (5 to 11 atoms): 34 to 222 s each on 4 vCPUs (AMD EPYC).", "single points in four functionals, with PBE0's charges and bond orders, in the DFT code, 2 runs (5 to 11 atoms): 49 to 56 s each on 4 vCPUs (AMD EPYC).", "CCSD(T) in a triple-zeta basis, and MP2 in a quadruple-zeta one, in the DFT code, 2 runs (16 atoms): 446 to 464 s each on 16 vCPUs (AMD EPYC).", "CCSD(T) in a triple-zeta basis, and MP2 in a quadruple-zeta one, in the DFT code, 2 runs (5 to 11 atoms): 20 to 25 s each on 8 vCPUs (AMD EPYC).", "search for the saddle point, with the learned potential OrbMol-v2 (16 atoms): 214 s on 4 vCPUs (AMD EPYC).", "PBE0-D3(BJ) saddle search and vibrations, in the DFT code (16 atoms): 201 s on 8 vCPUs (AMD EPYC)."]}